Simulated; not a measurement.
{"formula": "C13H9BF2N2S", "space_group": "Cc", "property": "spin–orbit splittings at the band edges", "method": {"name": "r²SCAN with spin–orbit coupling", "program": "dft", "known_error": "In our tests on 11 semiconductors with no atom heavier than tellurium, r²SCAN's split-off energies were typically 5% under the measured ones (in Carrier and Wei, arXiv:cond-mat/0403409), while its gaps are usually too narrow, and its spin splittings have had only one test against measurement (Sakano et al., arXiv:1205.3005)."}, "notes": ["The bands, and so the gap, were made self-consistent with spin–orbit coupling, with no atom moved.", "Coordinates of k are in the reciprocal axes of the conventional cell."], "caution": "The crystal's structure or ground state is in some doubt; see the notes after the results.", "structure": {"cell": {"a": 16.335, "b": 10.049, "c": 7.445, "beta": 110.05}, "sites": [["C", "4a", 0, 0.0235, 0], ["C", "4a", 0.0471, 0.1331, 0.0813], ["C", "4a", 0.13, 0.432, 0.5326], ["C", "4a", 0.1443, 0.4313, 0.0237], ["C", "4a", 0.2274, 0.4057, 0.1511], ["C", "4a", 0.2622, 0.4719, 0.7374], ["C", "4a", 0.3309, 0.0931, 0.9548], ["C", "4a", 0.3433, 0.4393, 0.8741], ["C", "4a", 0.361, 0.3065, 0.9354], ["C", "4a", 0.3891, 0.333, 0.5062], ["C", "4a", 0.4117, 0.117, 0.0972], ["C", "4a", 0.4084, 0.4585, 0.456], ["C", "4a", 0.4308, 0.2509, 0.0861], ["H", "4a", 0.0294, 0.0656, 0.4681], ["H", "4a", 0.0737, 0.3732, 0.4549], ["H", "4a", 0.1167, 0.1469, 0.1273], ["H", "4a", 0.1004, 0.361, 0.9296], ["H", "4a", 0.2608, 0.3113, 0.1765], ["H", "4a", 0.2928, 0.0028, 0.9215], ["H", "4a", 0.3263, 0.2931, 0.4958], ["H", "4a", 0.4501, 0.0447, 0.1982], ["H", "4a", 0.487, 0.3042, 0.1774], ["B", "4a", 0.2122, 0.2232, 0.6964], ["N", "4a", 0.2002, 0.3742, 0.6595], ["N", "4a", 0.3008, 0.2062, 0.858], ["S", "4a", 0.4806, 0.2413, 0.6065], ["F", "4a", 0.1455, 0.1712, 0.7512], ["F", "4a", 0.2128, 0.1591, 0.5294]], "relaxed_in": "r²SCAN+rVV10", "starting_structure": "a measured one from the Crystallography Open Database"}, "values": {"r²SCAN_gap_without_the_coupling_eV": 1.83, "r²SCAN_gap_with_the_coupling_eV": 1.83, "valence_top_at": "near k = (0, 0.5, 0)", "conduction_bottom_at": "near k = (0, 0.62, 0)", "valence_spin_splitting_meV": 0, "conduction_spin_splitting_meV": 0}, "ground_state": {"method": "r²SCAN+rVV10", "program": "dft", "energy_above_hull_meV_per_atom": 220, "magnetic_order": "none"}, "notes_on_the_results": {"notes": ["Without the coupling, neither edge is a threefold level that lies clear of the other bands, so no split-off energy is given.", "Spins at the valence edge: the band's two branches lie within 1 meV of each other. The edge is a valley away from the k-points at which time reversal makes them meet, so it has no linear coefficient.", "Spins at the conduction edge: the band's two branches lie within 1 meV of each other. The edge is a valley away from the k-points at which time reversal makes them meet, so it has no linear coefficient.", "The remaining notes are on the crystal's structure and ground state.", "Its volume ends 6% smaller than in the measured structure from which it began. The calculation leaves out thermal and zero-point expansion.", "In our tests on crystals of molecules, so narrow a gap in r²SCAN+rVV10 was typically 25 to 40% narrower than HSE06's, which may itself be too narrow."]}, "run_times": {"this_property": ["r²SCAN single point, 2 runs (56 atoms): 11 s (24 k-points) and 19 s (75 k-points) on 16 vCPUs (AMD EPYC).", "r²SCAN single point with band energies, 2 runs (56 atoms, 24 k-points): 10 s (bands at 20 k-points) and 36 s (bands at 69 k-points) on 16 vCPUs.", "r²SCAN+SOC single point with band energies (56 atoms, 24 k-points, with a search for the band edges over many further k-points): 1.8 min on 16 vCPUs (AMD EPYC).", "Together these used 49 vCPU-minutes."]}}